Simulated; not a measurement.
{"formula": "Zr6CO", "space_group": "R32", "property": "surface energy and work function", "of": {"face": "(1 0 -1 0)", "termination": "Zr6CO, with Zr6CO at 1.64 Å beneath it as cut"}, "method": {"name": "r²SCAN on a slab", "program": "dft", "known_error": "In our r²SCAN tests, work functions were 0.2 eV too low on average and up to 0.7 (37 faces of 16 crystals), and five elements' mean surface energies within 21% of measurement; compounds' are untested."}, "notes": ["The surface stress is rough: in our test on one face of a metal, it went from 0.8 to 1.9 N/m with the mesh and the thickness.", "The slab is bare and stoichiometric. A learned potential (PET-OMat) chose its cut and starting positions, from which r²SCAN relaxed it. A reconstruction may have been missed, and no other thickness was tried."], "caution": "The crystal's structure or ground state is in some doubt; see the notes after the results.", "structure": {"cell": {"a": 5.693, "c": 31.79}, "sites": [["Zr", "9d", 0.3444, 0, 0], ["Zr", "9e", 0.3447, 0, 0.5], ["Zr", "18f", 0.003, 0.6547, 0.4172], ["C", "6c", 0, 0, 0.2908], ["O", "6c", 0, 0, 0.126]], "relaxed_in": "r²SCAN", "starting_structure": "a calculated one, made by putting other elements into a structure from the Materials Project or the Crystallography Open Database and relaxing it with the learned potential PET-OMat", "slab": {"atoms": 112, "thickness_A": 11.5, "surface_cell": {"a": 5.69, "b": 31.79, "gamma": 90.0}}}, "values": {"surface_energy_J_per_m2": 1.99, "work_function_eV": 3.09, "tensile_surface_stress_averaged_over_directions_N_per_m": 1.8, "outer_atoms_move_out_from_slab_middle_A": {"Zr": {"least": -0.28, "greatest": 0.08}, "O": -0.19, "C": -0.31}}, "ground_state": {"method": "r²SCAN", "program": "dft", "energy_above_hull_meV_per_atom": 51, "magnetic_order": "none"}, "notes_on_the_results": {"notes": ["The cut breaks 39.8 Zr–Zr (3.16 to 3.42 Å), 4.4 Zr–C (2.27 to 2.30 Å) and 4.4 Zr–O (2.27 to 2.30 Å) bonds per nm², for the two new faces together.", "The remaining notes are on the crystal's structure and ground state.", "Another structure of this formula, one from Alexandria in space group P-31c, lies 12 meV per atom below the crystal."]}, "run_times": {"this_property": ["The learned potential PET-OMat, first guess at the structure, which DFT may not use (16 atoms): 7 s on 4 vCPUs (Intel Xeon).", "The learned potential PET-OMat, screening and relaxations of candidate slabs, 4 runs: from 67 s (at most 112 atoms, 1 face) to 6.1 min (at most 112 atoms, 14 faces) on 16 vCPUs (AMD EPYC), summing to 10 min.", "r²SCAN relaxation in a fixed cell (16 atoms, 49 k-points, cell with vacuum, 5 steps): 42 s on 4 vCPUs (Intel Xeon 6975P-C).", "r²SCAN relaxation in a fixed cell, 4 runs (cell with vacuum): from 72 s (32 atoms, 28 k-points, 5 steps) to 13 min (112 atoms, 14 k-points, 8 steps) on 16 vCPUs, summing to 26 min.", "r²SCAN single point, 10 runs: from 17 s (16 atoms, 100 k-points, cell with vacuum) to 4.8 min (96 atoms, 25 k-points, cell with vacuum) on 16 vCPUs (AMD EPYC), summing to 21 min.", "Together these used 15 vCPU-hours.", "These runs were for 5 cuts of its faces together."]}}